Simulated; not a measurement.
{"formula": "Ba6InSn2", "space_group": "Immm", "property": "orbital make-up of the electronic states", "method": {"name": "r²SCAN, with Löwdin's projections of the states", "program": "our DFT code", "known_error": "In our tests on 61 crystals, our DFT code and VASP agreed within 0.05 eV on a centre and 1 point on a share nine times in ten, but another choice of orbitals often changes a share by 10 to 60% of itself, and typically moves a centre by 0.1 eV, or by 0.3 for an early metal's d and 0.7 for a metal's p."}, "notes": ["Our DFT code projects the states on free atoms' orbitals, made orthogonal by Löwdin's method, and our own script averages over energy, so counts and shares are approximate.", "A shell's centre is the mean energy of the middle 80% of its filled states, over all its element's atoms, and its marks are the means around their 10% and 90% points. Its count includes its share of the bonds, so a formally empty shell has one too.", "Energies are from the Fermi level, and states are counted down to −17 eV. A shell may have gaps between its marks, so its centre is a mean and needn't be a level. Weight in a distant band can pull a mark far out, and the centre too.", "Densities of states are of both spins, and are converged to about 5%, except beside narrow peaks and in dips. Those at the Fermi level are averaged over about 0.1 eV, so beside a steep edge they take in its tail.", "The rest of the states lies in shells that aren't named, such as most elements' outer s, or in no orbital, as between the atoms. Most metals' empty p shells aren't projected on, so their neighbours' counts and shares take in part of that weight.", "The empty d shell of Ba is projected on for the shares, and not for the counts.", "The d shell of Ba is wide enough to take in part of the neighbours' states, so its weight at the Fermi level can be too high.", "These states are calculated without spin–orbit coupling, which would split Ba 5p, In 5p and Sn 5p."], "caution": "The crystal's structure or ground state is in some doubt; see the notes after the results.", "structure": {"cell": {"a": 11.58, "b": 11.662, "c": 12.479}, "sites": [["Ba", "8l", 0, 0.1937, 0.2504], ["Ba", "8m", 0.3088, 0, 0.3347], ["Ba", "8n", 0.2753, 0.1746, 0], ["In", "2a", 0, 0, 0], ["In", "2c", 0.5, 0.5, 0], ["Sn", "4g", 0, 0.3369, 0], ["Sn", "4j", 0.5, 0, 0.1187]], "relaxed_in": "r²SCAN", "starting_structure": "a calculated one from the Alexandria database"}, "values": {"filled_shells": {"Ba 5p": {"electrons_per_atom": 6.0, "centre_eV": -14.22, "lower_mark_eV": -14.5, "upper_mark_eV": -14.0}, "In 5s": {"electrons_per_atom": 1.7, "centre_eV": -4.6, "lower_mark_eV": -4.9, "upper_mark_eV": -3.6}, "In 5p": {"electrons_per_atom": 3.3, "centre_eV": -0.54, "lower_mark_eV": -2.2, "upper_mark_eV": -0.1}, "Sn 5s": {"electrons_per_atom": 1.7, "centre_eV": -6.44, "lower_mark_eV": -7.4, "upper_mark_eV": -4.8}, "Sn 5p": {"electrons_per_atom": 4.0, "centre_eV": -1.06, "lower_mark_eV": -3.1, "upper_mark_eV": -0.3}}, "states_at_the_fermi_level_per_eV_per_atom": 0.56, "mean_states_per_eV_per_atom_in_ranges_from_the_fermi_level": {"−1.5 to 0 eV": 0.99, "−0.3 to 0 eV": 1.13, "0 to 0.3 eV": 0.31, "0 to 1.5 eV": 0.84}, "shares_at_the_fermi_level_percent": {"Ba 5d": 42, "In 5p": 27, "Sn 5p": 18, "the rest": 12}, "states_at_the_fermi_level_per_eV_per_atom_of_its_element": {"Ba 5d": 0.35, "In 5s": 0.015, "In 5p": 1.36, "Sn 5s": 0.01, "Sn 5p": 0.47}}, "ground_state": {"method": "r²SCAN", "program": "our DFT code", "energy_above_hull_meV_per_atom": 94, "magnetic_order": "ferromagnetic"}, "notes_on_the_results": {"notes": ["Within 1.5 eV of the Fermi level the density of states, per eV and atom and averaged over about 0.1 eV, is highest (1.49) at −0.50 eV. It stays above half of that from −0.88 to −0.03 eV. Within 1.5 eV of the Fermi level it is lowest (0.29) at +0.15 eV.", "The remaining notes are on the crystal's structure and ground state.", "DFT often gives a metal weak moments that the real one lacks, so this one's may not be real."]}, "run_times": {"this_property": ["Our DFT code, r²SCAN single point with density of states, 2 runs (18 atoms, 5×5×5 k-mesh, 8×8×8 k-mesh for the density of states, spin-polarised): 6.8 to 8.0 min each on 16 vCPUs (Intel Xeon).", "Of these, the runs added for the analysis of the shells (methods run: r²SCAN) used 1.8 vCPU-hours.", "Of these, the runs added for the analysis of the Fermi level (methods run: r²SCAN) used 2.1 vCPU-hours.", "A calculation may also rest on runs that weren't added for it."]}}